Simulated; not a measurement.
{"formula": "Y3MnAlS7", "space_group": "P6_3", "property": "dielectric response", "method": {"name": "r²SCAN finite displacements for the vibrations and the Born charges, by forces and Berry phases, and HSE06 perturbation theory for the electronic permittivity, at 0 K, in its magnetic order", "program": "dft", "known_error": "In our tests of this method on magnetic insulators in which HSE06 gave a value, most of them with a U, the electronic permittivity was typically 5% from the measured one (12 crystals, whose mean errors reached 10%), and the static one typically 7% (15, many measured at room temperature, whose mean errors reached 21%)."}, "notes": ["The indices and the reflectance, at normal incidence, hold well below the gap and above the vibrations, and the polarisability is by Clausius and Mossotti's relation. A single permittivity is a mean over directions, and the single index and the reflectance follow from the mean electronic permittivity. The principal indices are listed lowest first, and the birefringence is their spread.", "Tensors have x along a and y in the plane of a and b, and a Born tensor is that of the atom at its site's listed position, with a row for each direction of the field. An element's sites are numbered in the structure's order.", "The listed frequencies are harmonic, at Γ and transverse, with each degenerate set given once. Stability away from Γ wasn't calculated.", "The static permittivity is for a cell that keeps its shape, so it leaves out any part from a piezoelectric strain.", "The remaining notes are on the crystal's structure and ground state.", "r²SCAN can choose the wrong magnetic order, or give one to a crystal that really has none."], "caution": "Some of these results are doubtful; see the notes after them.", "values": {"static_permittivity": 16.0, "electronic_permittivity": 6.24, "ionic_permittivity": 9.77, "refractive_index": 2.5, "principal_refractive_indices": [2.486, 2.486, 2.522], "birefringence": 0.036, "reflectance_below_the_gap": 0.183, "electronic_polarisability_Å3_per_formula_unit": 37.9, "static_permittivity_tensor": [[15.8, 0, 0], [0, 15.8, 0], [0, 0, 16.5]], "electronic_permittivity_tensor": [[6.18, 0, 0], [0, 6.18, 0], [0, 0, 6.36]], "born_charges_e": [{"site": "Y", "mean": 4.0, "tensor": [[3.43, -0.13, 0.16], [-0.03, 4.82, 0.53], [0.17, 0.04, 3.76]]}, {"site": "Mn", "mean": 2.28, "tensor": [[1.93, -0.01, 0], [0.01, 1.93, 0], [0, 0, 2.97]]}, {"site": "Al", "mean": 2.64, "tensor": [[2.45, 0.05, 0], [-0.05, 2.45, 0], [0, 0, 3.04]]}, {"site": "S1", "mean": -2.34, "tensor": [[-2.21, -0.02, 0], [0.02, -2.21, 0], [0, 0, -2.62]]}, {"site": "S2", "mean": -2.31, "tensor": [[-2.49, 0.24, 0.23], [0.25, -2.39, -0.12], [0.38, -0.13, -2.05]]}, {"site": "S3", "mean": -2.55, "tensor": [[-2.55, -0.03, 0.16], [-0.13, -2.27, -0.47], [0.09, -0.21, -2.84]]}], "infrared_active_frequencies_cm-1": [64, 98, 98, 105, 137, 159, 162, 180, 197, 203, 205, 214, 225, 232, 242, 263, 272, 295, 302, 362, 437, 477], "permittivity_that_each_adds": [0.0, 0.02, 0.26, 0.11, 0.26, 0.47, 1.35, 1.64, 2.22, 0.02, 0.84, 0.9, 0.04, 0.49, 0.07, 0.43, 0.08, 0.12, 0.03, 0.02, 0.26, 0.15], "other_optical_frequencies_cm-1": [86, 91, 105, 109, 115, 133, 158, 159, 172, 186, 202, 213, 225, 233, 235, 244, 265, 271, 279, 280, 303, 366, 453, 481], "highest_polar_longitudinal_frequency_cm-1": 499}, "structure": {"cell": {"a": 9.683, "c": 6.148}, "sites": [["Y", "6c", 0.1514, 0.3799, 0], ["Mn", "2a", 0, 0, 0.3217], ["Al", "2b", "1/3", "2/3", 0.4241], ["S", "2b", "1/3", "2/3", 0.7875], ["S", "6c", 0.0934, 0.5733, 0.2679], ["S", "6c", 0.1043, 0.2425, 0.5876]], "relaxed_in": "r²SCAN", "starting_structure": "a calculated one from the Materials Project"}, "ground_state": {"method": "r²SCAN", "program": "dft", "energy_above_hull_meV_per_atom": 12, "magnetic_order": "antiferromagnetic"}, "notes_on_the_results": {"notes": ["Perturbation theory here doesn't take r²SCAN with spin, so the electronic permittivity is HSE06's, on the same structure. The field's k-mesh was a little too coarse. So HSE06's response is corrected by half of the change that PBEsol+U shows from that mesh to a converged one, since HSE06's electronic permittivity changed by about that share in our tests. Uncorrected, the mean electronic permittivity is 6.14.", "Of the 9.77 that the ions add to the mean permittivity, 2.22 comes from the vibration at 197 cm⁻¹ (kinetic energy 76% S and 23% Y), 1.64 from that at 180 cm⁻¹ (52% S and 43% Y) and 1.35 from that at 162 cm⁻¹ (46% S and 39% Y). The lowest vibration that adds 0.1 or more is at 98 cm⁻¹ (77% Y and 13% Mn), and adds 0.26. The polar vibrations' mean frequency, weighted by what each adds and taken over inverse squares, is 183 cm⁻¹.", "The lowest optical vibration's kinetic energy is 81% Y and 18% S, and the highest one's 62% Al and 38% S.", "For comparison, the crystal was relaxed again and calculated wholly in PBEsol, with a U of 3.9 eV on Mn. Its volume there is 3.5% smaller. That gives a mean electronic permittivity of 7.59 and a static one of 16.9, with the lowest vibration at 63 cm⁻¹. That relaxation, and any run in PBEsol with phonons or Berry phases, count in this record's times, but not in its values.", "The remaining notes are on the crystal's structure and ground state.", "Without a U, the gap in r²SCAN of a compound with moments on an open d shell can be several times too narrow."]}, "run_times": {"this_property": ["r²SCAN finite-difference Γ-point phonons with their ground state (24 atoms, 45 k-points, spin-polarised): 23 min on 16 vCPUs (AMD EPYC).", "r²SCAN single point with Berry-phase polarisation, 25 runs (24 atoms, 45 k-points, spin-polarised): 1.7 to 2.7 min each on 16 vCPUs (AMD EPYC), summing to 59 min.", "HSE06 single point (24 atoms, 12 k-points, spin-polarised): 55 s on 16 vCPUs (AMD EPYC).", "HSE06 DFPT permittivity and Born charges with their ground state (24 atoms, 12 k-points, spin-polarised): 18 min on 32 vCPUs (AMD EPYC).", "PBEsol+U single point (24 atoms, 36 k-points, spin-polarised): 29 s on 4 vCPUs (AMD EPYC).", "PBEsol+U single point, 2 runs (24 atoms, 96 k-points, spin-polarised): 15 to 19 s each on 16 vCPUs (AMD EPYC).", "PBEsol+U single point with band energies, 6 runs (24 atoms, 96 k-points, spin-polarised): from 42 s (bands at 61 k-points) to 65 s (bands at 77 k-points) on 16 vCPUs (AMD EPYC), summing to 5.3 min.", "PBEsol+U DFPT permittivity and Born charges with their ground state (24 atoms, 12 k-points, spin-polarised): 75 s on 16 vCPUs (AMD EPYC).", "PBEsol+U DFPT permittivity and Born charges with their ground state (24 atoms, 45 k-points, 288-point k-mesh for the field's response in a reduced basis, spin-polarised): 8.1 min on 32 vCPUs (AMD EPYC).", "PBEsol+U relaxation (24 atoms, 36 k-points, spin-polarised, 6 steps): 20 s on 16 vCPUs (AMD EPYC).", "PBEsol+U DFPT Γ-point phonons, permittivity and Born charges with their ground state (24 atoms, 45 k-points, 288-point k-mesh for the field's response in a reduced basis, spin-polarised): 22 min on 32 vCPUs (AMD EPYC).", "Together these used 50 vCPU-hours."]}}